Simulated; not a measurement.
{"formula": "Ba2CaPt2", "space_group": "Immm", "property": "optical response and colour of a metal", "method": {"name": "r²SCAN", "program": "dft", "known_error": "In our tests on 21 metals, its reflectance near 633 nm missed the measured one by 4 percentage points in the median, but by 19 to 28 in copper, TiN and AuAl₂, and in an earlier test by 38 in VN."}, "notes": ["The spectrum is that of independent particles, without local fields or spin–orbit coupling. The free electrons' damping isn't calculated, but taken as 0.1 eV. The transitions between bands are smeared by 0.1 eV, and their lifetimes, which would smooth peaks and dips, are left out.", "A reflectance is a flat surface's at normal incidence, and the colour is that of its mirror reflection in daylight. They and ε are means over polarisations. The film is free-standing and has that mean ε, and the sunlight is AM1.5G. The sphere is far smaller than the wavelength, and a value for a range is a mean over photon energy. The dip is the lowest clear local minimum from 390 to 750 nm, and its place is only rough.", "The lowest plasmon is taken as the first energy at which ε₁ rises through zero with an ε₂ under 2, or under 5 if that zero is sharp. The strongest peak of energy loss can lie far higher."], "structure": {"cell": {"a": 4.307, "b": 7.058, "c": 10.185}, "sites": [["Ba", "4i", 0, 0, 0.3091], ["Ca", "2b", 0, 0.5, 0.5], ["Pt", "4g", 0, 0.2931, 0]], "relaxed_in": "r²SCAN", "starting_structure": "a calculated one from the Alexandria database"}, "values": {"unscreened_plasma_energy_of_free_electrons_eV": 3.24, "least_unscreened_plasma_energy_over_polarisations_eV": 2.7, "polarisation_of_plasmon_and_onset": "along b", "lowest_plasmon_eV": 6.3, "interband_onset_eV": null, "reflectance_percent": {"450 nm": 39, "550 nm": 37, "633 nm": 43, "650 nm": 44}, "permittivity_at_633_nm": {"ε1": -0.83, "ε2": 11}, "dip_in_reflectance": {"wavelength_nm": 410, "reflectance_percent": 36}, "interband_ε2": {"0.5 eV": 26, "0.75 eV": 20, "1 eV": 18, "1.25 eV": 16, "1.5 eV": 13, "2 eV": 10, "3 eV": 7.7, "5 eV": 4.5}, "plasmonic_quality_−ε1/ε2_at_633_nm": 0.07, "colour_CIELAB": {"L*": 68, "a*": 2, "b*": 0, "C*": 2}, "sunlight_absorbed_by_an_opaque_piece_percent": 54, "daylight_through_a_10_nm_film_percent": 44, "width_of_hyperbolic_range_eV": 0.0, "absorption_of_a_small_sphere_in_water_um2_per_um3": {"400 to 700 nm": 20, "700 to 1350 nm": 9.2}, "mean_interband_ε2_from_800_to_2500_nm": 18}, "ground_state": {"method": "r²SCAN", "program": "dft", "energy_above_hull_meV_per_atom": 101, "magnetic_order": "none"}, "notes_on_the_results": {"notes": ["The free electrons' plasma energy is 3.24 eV (3.3 along a, 3.6 along b and 2.7 along c). The plasmon is given for light polarised along b, where the crystal conducts best. That polarisation's ε₁ first rises through zero at 1.00 eV, but with an ε₂ of 25 that is too damped to count as a plasmon. The lowest zero that is sharp, or has little loss, is the plasmon at 6.30 eV. By axis, the lowest plasmons are: none under 8 eV (a zero at 1.52 eV is too damped) along a, 6.30 eV (a zero at 1.00 eV is too damped) along b and none under 8 eV (a zero at 0.90 eV is too damped) along c.", "Up to 8 eV, the mean ε₂ of the transitions between bands has a local peak of 11 at 3.6 eV. For light polarised along b, the ε₂ of the transitions between bands is already over 1 at 0.3 eV, the lowest energy that is looked at, so no onset is given. A clear window, in which it stays under 1 just above the plasmon, is looked for only where the plasmon lies under 5 eV.", "At 633 nm, by axis, ε is 0.99 + 7.6i along a, −6.7 + 17i along b and 3.2 + 8.7i along c. Depending on the polarisation, it reflects 35% along a, 60% along b and 34% along c, a contrast of 26 points.", "The absorption of a small sphere of it in water has no strong, clear peak between 0.5 and 5 eV, but rises to 110 μm² per μm³ by 5 eV. The sphere's plasmon needs ε₁ near −3.5 and a small ε₂.", "From 0.90 eV to 4.33 eV, ε₁ is negative for one polarisation and positive for another, and that is the widest of several such stretches. But to count as hyperbolic it has to be larger in size than ε₂ in both, and no such range is 0.05 eV wide. Within that stretch it comes nearest at 2.68 eV, where ε is 5.2 + 6.9i along a, −4.7 + 7.6i along b and 5.3 + 9.0i along c."]}, "run_times": {"this_property": ["r²SCAN single point with independent-particle optics (5 atoms, 360 k-points, 102 bands, k·p interpolation between the k-points): 42 s on 4 vCPUs (AMD EPYC)."]}}